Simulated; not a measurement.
{"formula": "CaSiO3", "space_group": "P-1", "property": "point defect", "of": {"defect": "La on Ca's site", "site": ["Ca", "2i", 0.2633, 0.4293, 0.7039]}, "method": {"name": "HSE06 supercell at one k-point, with the atoms held where r²SCAN left them after a search in PBEsol, and corrected for its size", "program": "VASP 6.6.1, with our DFT code for the band gap and the permittivities, and pydefect 0.10.1 for the correction", "known_error": "Twenty donors' levels were 0.13 eV from measured ones on average, but the eight deeper than 0.1 eV were 0.3 off and the worst 1.2."}, "notes": ["This La has its usual valence at a charge of +1, so at −1 the last electrons may be trapped on the host's atoms beside it. Only the nearest neighbours are listed, so longer bonds may be left out.", "The remaining notes are on the crystal's structure and ground state.", "The gap in r²SCAN is typically 20 to 30% too narrow, by our tests."], "caution": "Some of these results are doubtful; see the notes after them.", "structure": {"cell": {"a": 7.075, "b": 7.32, "c": 7.925, "alpha": 103.42, "beta": 95.33, "gamma": 90.05}, "sites": [["Ca", "2i", 0.0289, 0.2509, 0.0054], ["Ca", "2i", 0.2602, 0.9235, 0.6996], ["Ca", "2i", 0.2633, 0.4293, 0.7039], ["Si", "2i", 0.2302, 0.5462, 0.3152], ["Si", "2i", 0.2308, 0.1119, 0.3149], ["Si", "2i", 0.4434, 0.7763, 0.103], ["O", "2i", 0.0346, 0.5634, 0.1983], ["O", "2i", 0.0357, 0.036, 0.1963], ["O", "2i", 0.2348, 0.1266, 0.5183], ["O", "2i", 0.2358, 0.6328, 0.5199], ["O", "2i", 0.2724, 0.3208, 0.2801], ["O", "2i", 0.2998, 0.731, 0.9288], ["O", "2i", 0.3298, 0.2267, 0.9021], ["O", "2i", 0.4063, 0.6293, 0.2296], ["O", "2i", 0.4075, 0.9877, 0.2273]], "relaxed_in": "r²SCAN", "starting_structure": "a measured one from the Crystallography Open Database"}, "values": {"host_band_gap_eV": 6.66, "stable_charges": null, "transition_levels": [{"charges": "+1/-1", "above_valence_band_eV": null, "below_conduction_band_eV": null}]}, "ground_state": {"method": "r²SCAN", "program": "our DFT code", "energy_above_hull_meV_per_atom": 0, "magnetic_order": "none"}, "notes_on_the_results": {"notes": ["Charges from +1 to −3 were calculated, in a supercell of 60 atoms whose images lie 9.5 Å apart. There, at one mean-value k-point, away from Γ, VASP relaxed 22 defect structures with PBEsol, and then, with r²SCAN, the best at each charge that the defect held. A relaxation stops, often at its first step in the second functional, once it is predicted to gain under 4 meV more in the first or 8 meV in the second, and that gain is counted. One that runs out of steps may have up to 50 meV left. The size correction (after Kumagai and Oba) uses a static permittivity of 6.8 to 7.3 by axis. Of three sites it is on the one that is lowest at a charge of +1, by 0.06 and 0.20 eV in PBEsol. Its other charges were started only there, and on another site its levels may differ.", "VASP then ran HSE06 on three of the defect's structures and on the perfect cell, with the atoms held. Those are the states that were stable in r²SCAN or might become so, with any other spin that lay lowest in PBEsol but that neither of the two could hold, and the hybrid hasn't tested any other charge. The valence-band top is the perfect cell's highest level, moved by r²SCAN's step from its k-point to the true top, and the gap of 6.7 eV is HSE06's by our DFT code.", "The study in r²SCAN has these doubts. At a charge of 0 the electron settles on La, whose empty 4f levels r²SCAN puts too low, so that charge's energy and levels aren't settled. The hybrid ran only on its structures, so a level beside a charge of 0 isn't settled here either.", "As the Fermi level rises through the gap, the defect's charge seems to go from +1 to −1. (+1/−1) isn't settled: at a charge of 0, the study in r²SCAN, with self-interaction taken out, traps its electron, and the hybrid binds it less than that study does, and by under 0.6 eV if at all, on a structure from that study. Whatever that state's energy, the charges +1 and −1 cross 6.13 eV above the valence-band top and 0.54 eV below the conduction-band bottom, so the donor level is at least that deep. The charge of −1 may not be stable at all, since the state at a charge of 0 may lie lower.", "Counting from the valence-band top, the study from r²SCAN's energies, in the same gap, has (+1/0) at 5.04 eV. That study's energy at a charge of 0 isn't plain r²SCAN's, whose self-interaction tends to spread a carrier. The trapped electron's energy is taken from its orbital, as calculated in the same structure without that carrier. Not all of that study's levels are settled.", "At a charge of +1, it has 7 O at 2.38 to 2.79 Å, where Ca had 6 O at 2.31 to 2.49 Å. At a charge of −1, it has 5 O at 2.25 to 2.65 Å, where Ca had 6 O at 2.31 to 2.49 Å (of which 1 O is now 2.76 Å away), and lies 0.3 Å off the site, and one O atom has moved 1.1 Å away from the defect's site.", "With self-interaction taken out, the study in r²SCAN traps an electron 1.63 eV from the conduction-band bottom, at a charge of 0. Methods can differ by half an eV or more on such a carrier, even on one structure.", "At a charge of −3 at least one starting structure didn't settle, or rearranged the whole cell, and is left out. Where La has a partly filled d or f shell, its levels are less sure, since its structures and spins come from semilocal functionals, and a hybrid too can misplace such a shell.", "These further numbers aren't settled. A state at a charge of 0 isn't counted, since a carrier is bound less than in r²SCAN with its self-interaction taken out. If it is counted, then by HSE06's own states, at +1, 0 and −1, (+1/0) lies 0.23 eV inside the conduction band.", "No starting structure put a second electron into the first one's distortion, so a state with two may lie lower than any here, which would deepen its level or add one.", "HSE06 often makes so wide a gap too narrow, by a few tenths of an eV or, in the widest, by over 2 eV, so levels may lie further from one edge or both than is given, and one just inside the true gap may be missed."]}, "run_times": {"this_property": ["Our DFT code, r²SCAN single point (30 atoms, 24 k-points): 17 s on 4 vCPUs (AMD EPYC).", "Our DFT code, HSE06 single point with band energies (30 atoms, 18 k-points, bands at 1 k-point): 2.3 min on 16 vCPUs (AMD EPYC).", "Our DFT code, r²SCAN single point with band energies (30 atoms, 48 k-points, bands at 4 k-points): 10 s on 16 vCPUs (AMD EPYC).", "Our DFT code, r²SCAN DFPT Γ-point phonons, permittivity and Born charges with their ground state (30 atoms, 24 k-points, further k-points of its own for the field's response): 79 s on 16 vCPUs (Intel Xeon).", "pydefect, finite-size charge corrections, 31 runs: 2 to 3 s each on 4 vCPUs, summing to 66 s.", "Its runs, timed or not, include those on the perfect crystal, and the semilocal search for the defect's structures."]}}